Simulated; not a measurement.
{"formula": "LaSb3S6", "space_group": "P2_1/m", "property": "refractive index and optical absorption", "method": {"name": "r²SCAN+rVV10 by independent particles, moved to HSE06's gap, without excitons, local fields, phonons or spin–orbit coupling", "program": "dft", "known_error": "In our tests on 54 crystals with direct gaps over 1.2 eV, it missed the refractive index measured below the gap by 3% on average, while Abbe numbers were about a quarter too high, and absorption near the edge was often only half the measured."}, "notes": ["The onsets share the error of HSE06's gap. In our tests on 150 semiconductors to which it gave 1 to 4 eV, HSE06 missed the measured gap by 0.3 eV on average, and was up to about 1 eV too narrow in ionic ones.", "Coordinates of k are in the reciprocal axes of the conventional cell.", "The remaining notes are on the crystal's structure and ground state.", "Without spin–orbit coupling, a narrow gap in r²SCAN+rVV10 of a compound of Sb, Te, Hg or Tl can be too wide as well as too narrow."], "caution": "Some of these results are doubtful; see the notes after them.", "values": {"refractive_index_at_long_wavelengths": 2.98, "electronic_permittivity": 8.91, "refractive_index_at_589_nm": 3.43, "refractive_index_at_589_nm_by_polarisation": {"at 34° from a": 3.1, "along b": 3.56, "at 44° from c": 3.61}, "birefringence_at_long_wavelengths": 0.308, "birefringence_at_589_nm": 0.509, "abbe_number": null, "onset_of_direct_absorption_at_1_per_μm_eV": 1.98, "onset_above_band_gap_eV": 0.43, "onset_of_direct_absorption_at_10_per_μm_eV": 2.67, "direct_absorption_at_589_nm_per_μm": 1.9, "efficiency_of_an_ideal_solar_cell_0.5_μm_thick_by_direct_absorption_percent": 18.3}, "structure": {"cell": {"a": 11.449, "b": 3.902, "c": 11.624, "beta": 100.1}, "sites": [["La", "2e", 0.1858, 0.25, 0.0255], ["Sb", "2e", 0.336, 0.25, 0.4172], ["Sb", "2e", 0.5838, 0.25, 0.1634], ["Sb", "2e", 0.9718, 0.25, 0.6979], ["S", "2e", 0.122, 0.25, 0.4484], ["S", "2e", 0.272, 0.25, 0.7894], ["S", "2e", 0.62, 0.25, 0.4417], ["S", "2e", 0.6176, 0.25, 0.96], ["S", "2e", 0.7873, 0.25, 0.7774], ["S", "2e", 0.9604, 0.25, 0.121]], "relaxed_in": "r²SCAN+rVV10", "starting_structure": "a calculated one from the Open Quantum Materials Database"}, "ground_state": {"method": "r²SCAN+rVV10", "program": "dft", "energy_above_hull_meV_per_atom": 4, "magnetic_order": "none"}, "notes_on_the_results": {"notes": ["Every transition is moved up by 0.45 eV, which makes the least direct gap 1.61 eV, as in HSE06. The band gap in HSE06 is 1.56 eV, and without phonons nothing is absorbed between the two.", "The transition across r²SCAN+rVV10's least direct gap, at a point near k = (0.33, 0, 0.11), is weak: its Kane energy 2|p|²/m is 0.04 eV, as a mean over polarisations. The first transition at that point whose mean Kane energy is 1 eV or more lies 1.07 eV higher.", "Direct absorption that is under 1 per μm, but can still matter in a thick piece, begins at the least direct gap of 1.61 eV.", "Some polarisation reaches 1 per μm at 1.95 eV, and at 2.13 eV all of them do, a spread of 0.18 eV. The first polarisation lies at 7° from a and the last along b, 90° apart.", "Up to 9 eV, the mean ε₂, smoothed, has a peak of 15 at 4.6 eV.", "Light of 589 nm lies above the direct gap, so the index there is the real part of a complex one, which we haven't tested and which can change fast with the wavelength. The mean index rises by 0.3237 from 656 to 486 nm, for an Abbe number of 7.5, which doesn't count, since the crystal absorbs at or near those wavelengths.", "Sunlight (AM1.5G) offers 27.1 mA/cm² above the band gap of 1.56 eV, of which a film 500 nm thick on a mirror, with no reflection at its front, absorbs 16.0 by direct transitions. With only the radiative loss of a perfect absorber with that gap, a film's efficiency would be 18.3%.", "Local fields would lower the index and the absorption most for light polarised perpendicular to its chains. If p, d or f levels of Sb form a band edge, spin–orbit coupling mixes them, which can brighten a weak or forbidden transition, though not one that parity forbids, and can shrink the spread between polarisations. r²SCAN+rVV10 misplaces the f levels of La, so the transitions from or to them are unreliable."]}, "run_times": {"this_property": ["HSE06 single point with band energies (20 atoms, 36 k-points, bands at 5 k-points): 26 s on 32 vCPUs (Intel Xeon).", "r²SCAN+rVV10 single point with independent-particle optics, 2 runs (20 atoms, 36 k-points): 25 s (1 k-point for the optics, 55 empty bands) and 3.6 min (117 empty bands) on 16 vCPUs (AMD EPYC).", "Together these used 78 vCPU-minutes."]}}